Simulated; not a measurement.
{"material": "Rh₃Te₂ on GaP(001)", "family": "metallic compounds on III–V and II–VI semiconductors", "design": {"semiconductor": "GaP", "face": "(001)", "contact": "Rh3Te2"}, "name": "Rh₃Te₂ on GaP(001)", "semiconductor": "GaP", "semiconductor_face": "(001)", "contact": "Rh3Te2", "contact_structure": "relaxed from COD 2310516", "contact_space_group": "Cmcm", "spin": "none, so any magnetic order is left out", "terminating_element": null, "segregated_element": null, "method": "Periodic cells of alternating semiconductor and contact, each with two interfaces and its own orientation of the contact, which takes the strain. The learned potential PET-MAD chose each cell's endings and arrangement. Our DFT code then relaxed all but the semiconductor's middle in r²SCAN (PAW, 480 eV). A barrier joins r²SCAN's Fermi level to the bulk's HSE06 band edges through the electrostatic potential in that middle, with spin–orbit coupling in the valence edge. It and the interface energy are means of the cell's two interfaces. The interface energy is against the bulk semiconductor and the strained contact, whose strain energy is the learned potential's, at the chemical potentials given, which are in the middle of any range that is left free, and against the pure element for any added atoms. That with no reservoir has each cell at the potentials that favour it least, of those that the two crystals allow. A relaxation has settled once its forces are under 0.12 eV/Å and the next step promises under 0.03 eV, or once they are under 0.35 eV/Å and two steps have gained under 0.03 eV.", "check_against_measurements": {"summary": "This method failed its comparison with measurements on such contacts. Against 47 published barriers of cleanly laid contacts on III–V crystals, nearly all pure metals and two on an antimony-covered face, it was 0.30 eV off (root mean square), and 0.19 eV too low on average. The difference between two contacts on one crystal was 0.22 eV off, which is worse than the 0.17 eV of predicting none, though the difference between two semiconductors under one metal did beat that. These compounds, the ordered alloys and interface energies are unchecked. So these values are this method's, and aren't known to be a real contact's.", "properties": {}}, "notes": ["with one cell, the barrier is that of the arrangement found, and another search could give a different one", "every interface is clean and at 0 K; the search lets the outer 3 to 4 Å of each crystal mix, which for a reactive metal can take up most or all of the contact, as that may be only 11 Å thick", "the search is short and can miss the lowest arrangement, and the barriers have no image lowering or band bending", "the k-mesh is shifted to leave out the zone's centre, so states at a band's very edge aren't sampled; a negative barrier means that the Fermi level lies in the band, and its size is rough", "VASP supplied the band edges' small steps from the k-mesh to the true extrema, and the spin–orbit shift"], "caution": "Some of these results are doubtful; see the notes after them.", "electron_barrier_eV": 1.78, "hole_barrier_eV": 0.46, "hse06_band_gap_eV": 2.23, "interface_energy_J_per_m2": 0.34, "interface_energy_with_no_reservoir_J_per_m2": 0.62, "values_are": "means over the cells", "cells_without_a_result": 0, "barrier_standard_error_eV": 0.14, "barrier_standard_error_is": "from the 0.14 eV by which such a contact's cells usually scatter", "chemical_potentials_against_the_elements_eV": {"Ga": -0.53, "P": -0.53, "Rh": -0.23, "Te": -0.35}, "cells": [{"contact_face": "(010)", "contact_strains_percent": [3.8, -0.6], "area_angstrom2": 59.4, "formula": "Ga36P40Rh36Te24", "electron_barrier_eV": 1.78, "hole_barrier_eV": 0.46, "interface_energy_J_per_m2": 0.34, "rough_electron_barriers_at_the_semiconductors_upper_and_lower_faces_from_the_field_in_its_middle_eV": [1.9, 1.66], "k_mesh": [4, 4, 1], "largest_force_eV_per_angstrom": 0.03, "relaxation_settled": true, "thickest_mixed_layer_angstrom": 0.0, "contact_atoms": 60, "contact_atoms_over_3.6_angstrom_from_the_semiconductors": 48, "structure_from_the_learned_potential": {"lattice_angstrom": [[7.707, 0.0, 0.0], [0.0, 7.707, 0.0], [-1.94, 0.311, 44.846]], "species": ["Rh", "Rh", "Rh", "Rh", "Te", "Te", "Rh", "Rh", "Te", "Te", "Rh", "Rh", "P", "P", "P", "P", "Ga", "Ga", "Ga", "Ga", "P", "P", "P", "P", "Ga", "Ga", "Ga", "Ga", "P", "P", "P", "P", "Ga", "Ga", "Ga", "Ga", "P", "P", "P", "P", "Ga", "Ga", "Ga", "Ga", "P", "P", "P", "P", "Ga", "Ga", "Ga", "Ga", "P", "P", "P", "P", "Ga", "Ga", "Ga", "Ga", "P", "P", "P", "P", "Ga", "Ga", "Ga", "Ga", "P", "P", "P", "P", "Ga", "Ga", "Ga", "Ga", "P", "P", "P", "P", "Ga", "Ga", "Ga", "Ga", "P", "P", "P", "P", "Rh", "Rh", "Rh", "Rh", "Te", "Te", "Te", "Te", "Rh", "Rh", "Rh", "Rh", "Rh", "Rh", "Te", "Te", "Te", "Te", "Rh", "Rh", "Rh", "Rh", "Rh", "Rh", "Te", "Te", "Te", "Te", "Rh", "Rh", "Rh", "Rh", "Rh", "Rh", "Te", "Te", "Te", "Te", "Rh", "Rh", "Rh", "Rh", "Rh", "Rh", "Te", "Te", "Te", "Te"], "cartesian_positions_angstrom": [[1.931, 5.043, -17.343], [5.785, 5.043, -17.342], [5.792, 2.041, -17.183], [1.938, 2.041, -17.183], [3.854, 5.446, -15.492], [0.0, 5.445, -15.491], [5.78, 7.422, -15.248], [1.927, 7.422, -15.247], [3.856, 1.695, -15.223], [0.003, 1.695, -15.223], [1.928, 3.628, -14.872], [5.781, 3.628, -14.872], [5.781, 6.861, -12.99], [1.924, 6.862, -12.99], [1.928, 4.535, -12.802], [5.782, 4.535, -12.802], [3.851, 7.47, -11.678], [-0.003, 7.472, -11.676], [3.855, 4.024, -11.515], [0.001, 4.026, -11.514], [0.001, 1.876, -10.45], [3.855, 1.874, -10.455], [3.855, 5.81, -10.013], [0.001, 5.811, -10.01], [1.931, 1.9, -9.007], [5.781, 1.9, -9.007], [1.929, 5.798, -8.713], [5.782, 5.798, -8.714], [1.926, 3.787, -7.515], [5.782, 3.787, -7.515], [1.926, 0.065, -7.477], [5.782, 0.065, -7.477], [3.855, 3.829, -6.143], [3.854, 0.024, -6.123], [0.001, 3.829, -6.142], [0.001, 0.024, -6.122], [3.854, 5.781, -4.769], [3.854, 1.927, -4.769], [0.0, 5.781, -4.769], [0.0, 1.927, -4.769], [5.781, 1.927, -3.406], [5.781, 5.781, -3.406], [1.927, 1.927, -3.406], [1.927, 5.781, -3.406], [5.781, 3.854, -2.044], [5.781, 0.0, -2.044], [1.927, 3.854, -2.044], [1.927, 0.0, -2.044], [0.0, 0.0, -0.681], [0.0, 3.854, -0.681], [3.854, 0.0, -0.681], [3.854, 3.854, -0.681], [0.0, 1.927, 0.681], [0.0, 5.781, 0.681], [3.854, 1.927, 0.681], [3.854, 5.781, 0.681], [1.927, 5.781, 2.044], [1.927, 1.927, 2.044], [5.781, 5.781, 2.044], [5.781, 1.927, 2.044], [1.927, 0.0, 3.406], [1.927, 3.854, 3.406], [5.781, 0.0, 3.406], [5.781, 3.854, 3.406], [3.854, 3.854, 4.769], [3.854, 0.0, 4.769], [7.708, 3.854, 4.769], [7.708, 0.0, 4.769], [3.853, 5.772, 6.123], [3.852, 1.935, 6.124], [7.706, 5.772, 6.123], [7.706, 1.934, 6.124], [1.926, 1.939, 7.503], [5.78, 5.769, 7.502], [1.926, 5.769, 7.502], [5.78, 1.939, 7.502], [1.926, 7.707, 8.818], [5.78, 7.707, 8.819], [5.779, 3.853, 8.892], [1.926, 3.853, 8.892], [-0.0, 7.705, 10.169], [3.853, 7.705, 10.169], [3.853, 3.851, 10.281], [-0.001, 3.851, 10.281], [7.703, 5.826, 11.585], [-0.002, 1.876, 11.585], [3.849, 5.826, 11.585], [3.851, 1.876, 11.585], [1.921, 6.141, 12.969], [5.774, 6.141, 12.969], [5.776, 1.56, 12.972], [1.923, 1.56, 12.972], [1.927, 3.852, 14.09], [5.78, 3.852, 14.09], [3.849, 7.707, 14.17], [7.703, 7.707, 14.17], [0.002, 2.406, 15.253], [3.856, 2.406, 15.253], [3.851, 5.301, 15.255], [-0.003, 5.301, 15.255], [7.704, 7.709, 16.804], [3.85, 7.709, 16.804], [5.778, 5.788, 17.222], [1.924, 5.788, 17.222], [5.778, 1.922, 17.224], [1.925, 1.922, 17.224], [7.703, 3.856, 17.646], [3.849, 3.856, 17.646], [7.702, 6.256, 19.204], [3.848, 6.256, 19.204], [7.703, 1.449, 19.206], [3.849, 1.449, 19.206], [-0.003, 3.852, 20.27], [3.851, 3.852, 20.27], [5.775, 7.704, 20.355], [1.922, 7.704, 20.355], [5.774, 5.299, 21.421], [1.92, 5.299, 21.421], [5.779, 2.4, 21.418], [1.926, 2.4, 21.418], [5.775, 7.707, 22.978], [1.921, 7.707, 22.978], [3.848, 5.784, 23.414], [7.701, 5.784, 23.414], [3.849, 1.926, 23.4], [7.702, 1.926, 23.4], [5.773, 3.849, 23.819], [1.919, 3.849, 23.819], [5.773, 6.24, 25.374], [1.919, 6.24, 25.374], [5.774, 1.436, 25.398], [1.921, 1.436, 25.398], [5.774, 3.82, 26.432], [1.92, 3.82, 26.432], [3.847, 7.73, 26.546], [7.7, 7.73, 26.546]]}, "structure_relaxed_in_r2scan": {"lattice_angstrom": [[7.707, 0.0, 0.0], [0.0, 7.707, 0.0], [-1.929, 0.344, 44.818]], "species": ["Rh", "Rh", "Rh", "Rh", "Te", "Te", "Rh", "Rh", "Te", "Te", "Rh", "Rh", "P", "P", "P", "P", "Ga", "Ga", "Ga", "Ga", "P", "P", "P", "P", "Ga", "Ga", "Ga", "Ga", "P", "P", "P", "P", "Ga", "Ga", "Ga", "Ga", "P", "P", "P", "P", "Ga", "Ga", "Ga", "Ga", "P", "P", "P", "P", "Ga", "Ga", "Ga", "Ga", "P", "P", "P", "P", "Ga", "Ga", "Ga", "Ga", "P", "P", "P", "P", "Ga", "Ga", "Ga", "Ga", "P", "P", "P", "P", "Ga", "Ga", "Ga", "Ga", "P", "P", "P", "P", "Ga", "Ga", "Ga", "Ga", "P", "P", "P", "P", "Rh", "Rh", "Rh", "Rh", "Te", "Te", "Te", "Te", "Rh", "Rh", "Rh", "Rh", "Rh", "Rh", "Te", "Te", "Te", "Te", "Rh", "Rh", "Rh", "Rh", "Rh", "Rh", "Te", "Te", "Te", "Te", "Rh", "Rh", "Rh", "Rh", "Rh", "Rh", "Te", "Te", "Te", "Te", "Rh", "Rh", "Rh", "Rh", "Rh", "Rh", "Te", "Te", "Te", "Te"], "cartesian_positions_angstrom": [[1.927, 5.035, -17.347], [5.781, 5.035, -17.347], [5.781, 1.988, -17.162], [1.927, 1.988, -17.162], [3.854, 5.462, -15.482], [0.0, 5.462, -15.482], [5.781, 7.405, -15.296], [1.927, 7.405, -15.296], [3.854, 1.702, -15.172], [0.001, 1.702, -15.172], [1.927, 3.636, -14.904], [5.781, 3.636, -14.904], [5.781, 6.866, -12.995], [1.926, 6.866, -12.995], [1.927, 4.537, -12.802], [5.78, 4.537, -12.802], [3.854, 7.487, -11.687], [-0.0, 7.488, -11.685], [3.854, 4.016, -11.522], [-0.0, 4.017, -11.522], [-0.001, 1.88, -10.454], [3.853, 1.878, -10.456], [3.853, 5.811, -10.037], [-0.0, 5.812, -10.036], [1.926, 1.899, -9.012], [5.779, 1.899, -9.012], [1.927, 5.798, -8.733], [5.78, 5.798, -8.733], [1.926, 3.789, -7.527], [5.781, 3.789, -7.527], [1.926, 0.062, -7.488], [5.78, 0.062, -7.488], [3.853, 3.83, -6.148], [3.853, 0.022, -6.128], [-0.0, 3.83, -6.147], [-0.0, 0.022, -6.127], [3.854, 5.781, -4.769], [3.854, 1.927, -4.769], [0.0, 5.781, -4.769], [0.0, 1.927, -4.769], [5.781, 1.927, -3.406], [5.781, 5.781, -3.406], [1.927, 1.927, -3.406], [1.927, 5.781, -3.406], [5.781, 3.854, -2.044], [5.781, 0.0, -2.044], [1.927, 3.854, -2.044], [1.927, 0.0, -2.044], [0.0, 0.0, -0.681], [0.0, 3.854, -0.681], [3.854, 0.0, -0.681], [3.854, 3.854, -0.681], [0.0, 1.927, 0.681], [0.0, 5.781, 0.681], [3.854, 1.927, 0.681], [3.854, 5.781, 0.681], [1.927, 5.781, 2.044], [1.927, 1.927, 2.044], [5.781, 5.781, 2.044], [5.781, 1.927, 2.044], [1.927, 0.0, 3.406], [1.927, 3.854, 3.406], [5.781, 0.0, 3.406], [5.781, 3.854, 3.406], [3.854, 3.854, 4.769], [3.854, 0.0, 4.769], [7.708, 3.854, 4.769], [7.708, 0.0, 4.769], [3.854, 5.773, 6.134], [3.854, 1.934, 6.134], [7.707, 5.773, 6.134], [7.707, 1.934, 6.134], [1.927, 1.942, 7.503], [5.78, 5.765, 7.503], [1.927, 5.765, 7.503], [5.78, 1.942, 7.503], [1.927, 7.707, 8.83], [5.78, 7.707, 8.83], [5.78, 3.853, 8.904], [1.927, 3.853, 8.904], [-0.0, 7.707, 10.184], [3.854, 7.707, 10.184], [3.853, 3.853, 10.287], [-0.0, 3.853, 10.287], [7.707, 5.826, 11.586], [-0.0, 1.88, 11.585], [3.853, 5.826, 11.586], [3.853, 1.88, 11.585], [1.926, 6.13, 13.024], [5.78, 6.13, 13.024], [5.78, 1.574, 13.023], [1.926, 1.574, 13.023], [1.927, 3.852, 14.064], [5.781, 3.852, 14.064], [3.853, 7.706, 14.144], [7.707, 7.706, 14.144], [-0.0, 2.41, 15.272], [3.854, 2.41, 15.272], [3.854, 5.295, 15.271], [0.0, 5.295, 15.271], [7.706, 7.707, 16.768], [3.852, 7.707, 16.768], [5.78, 5.781, 17.214], [1.926, 5.781, 17.214], [5.779, 1.922, 17.217], [1.926, 1.922, 17.217], [7.706, 3.852, 17.623], [3.852, 3.852, 17.623], [7.707, 6.236, 19.204], [3.853, 6.236, 19.204], [7.707, 1.467, 19.207], [3.853, 1.467, 19.207], [-0.001, 3.853, 20.287], [3.853, 3.853, 20.287], [5.78, 7.702, 20.322], [1.926, 7.702, 20.322], [5.78, 5.312, 21.399], [1.926, 5.312, 21.399], [5.78, 2.383, 21.396], [1.926, 2.383, 21.396], [5.778, 7.707, 22.97], [1.924, 7.707, 22.97], [3.852, 5.786, 23.404], [7.705, 5.786, 23.404], [3.852, 1.923, 23.384], [7.705, 1.923, 23.384], [5.778, 3.844, 23.814], [1.924, 3.844, 23.814], [5.779, 6.229, 25.374], [1.925, 6.229, 25.374], [5.78, 1.444, 25.411], [1.926, 1.444, 25.411], [5.779, 3.82, 26.454], [1.925, 3.82, 26.454], [3.852, 7.733, 26.508], [7.706, 7.733, 26.508]]}}], "notes_on_the_results": {"notes": ["in cell 1 the two interfaces together are rich in the semiconductor's anions, as the search could choose among a face's endings and add atoms; a real contact with fewer to draw on could have another barrier", "the search could add or remove atoms at the chemical potentials given, as if from a reservoir, and the interface energy includes what that gained; had the two crystals been their only source, with pure elements left over, the same cells would give 0.62 J/m², or less if those elements reacted in turn"]}, "run_times": ["structure search with the learned potential PET-MAD (136 atoms): 506 s on 16 vCPUs (AMD EPYC).", "r²SCAN relaxation in our DFT code (136 atoms): 268 s on 16 vCPUs (Intel Xeon).", "r²SCAN single point in our DFT code (136 atoms): 1,028 s on 16 vCPUs (AMD EPYC)."]}